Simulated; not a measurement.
{"formula": "AcCl3", "space_group": "P6_3/m", "property": "spin–orbit splittings at the band edges", "method": {"name": "r²SCAN with spin–orbit coupling", "program": "dft", "known_error": "In our tests on 11 semiconductors with no atom heavier than tellurium, r²SCAN's split-off energies were typically 5% under the measured ones (in Carrier and Wei, arXiv:cond-mat/0403409), while its gaps are usually too narrow, and its spin splittings have had only one test against measurement (Sakano et al., arXiv:1205.3005)."}, "notes": ["The bands, and so the gap, were made self-consistent with spin–orbit coupling, with no atom moved.", "The crystal has an inversion, which with time reversal keeps every level twofold, so no band's spins are split.", "The remaining notes are on the crystal's structure and ground state.", "The gap of a halide in r²SCAN+rVV10 is typically 25 to 35% too narrow, by our tests."], "caution": "The crystal's structure or ground state is in some doubt; see the notes after the results.", "values": {"r²SCAN_gap_without_the_coupling_eV": 5.61, "r²SCAN_gap_with_the_coupling_eV": 5.55, "valence_top_at": "Γ", "conduction_bottom_at": "Γ", "valence_spin_splitting_meV": 0, "valence_spin_splitting_coefficient_α_eV_Å": 0, "conduction_spin_splitting_meV": 0, "conduction_spin_splitting_coefficient_α_eV_Å": 0}, "structure": {"cell": {"a": 7.615, "c": 4.553}, "sites": [["Ac", "2c", "1/3", "2/3", 0.25], ["Cl", "6h", 0.3861, 0.0867, 0.25]], "relaxed_in": "r²SCAN+rVV10", "starting_structure": "a measured one from the Crystallography Open Database"}, "ground_state": {"method": "r²SCAN+rVV10", "program": "dft", "energy_above_hull_meV_per_atom": 0, "magnetic_order": "none"}, "notes_on_the_results": {"notes": ["Without the coupling, neither edge is a threefold level that lies clear of the other bands, so no split-off energy is given.", "The remaining notes are on the crystal's structure and ground state.", "Learned potentials relaxed some other structures of this formula and put them higher, and DFT didn't calculate them, so one may still be lower."]}, "run_times": {"this_property": ["r²SCAN single point, 2 runs (8 atoms): 4 s (45 k-points) and 9 s (200 k-points) on 4 vCPUs (AMD EPYC).", "r²SCAN single point with band energies, 2 runs (8 atoms, 45 k-points): 4 s (bands at 11 k-points) and 9 s (bands at 55 k-points) on 4 vCPUs (AMD EPYC).", "r²SCAN+SOC single point with band energies (8 atoms, 45 k-points, with a search for the band edges over many further k-points): 58 s on 16 vCPUs (AMD EPYC).", "Together these used 17 vCPU-minutes."]}}